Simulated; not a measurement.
{"formula": "ZnInAlTe4", "space_group": "I-4", "property": "band gap", "method": {"name": "HSE06, without phonons or spin–orbit coupling, but for the values that name the coupling", "program": "dft", "known_error": "In our tests on 150 semiconductors to which it gave 1 to 4 eV, HSE06 missed the measured gap by 0.3 eV on average, and was up to about 1 eV too narrow in ionic ones."}, "notes": ["The change that spin–orbit coupling makes to the gap is from HSE06 made self-consistent with it.", "In our tests on 16 gaps under 4 eV, HSE06 with the coupling was 0.2 eV narrower than measured on average, and it can be 1 eV narrower in an ionic crystal.", "Coordinates of k are in the reciprocal axes of the conventional cell."], "values": {"band_gap_eV": 1.87, "gap_type": "indirect", "valence_top_at": "Γ", "conduction_bottom_at": "zone-boundary point k = (0, 0, 1)", "least_direct_gap_eV": 1.95, "least_direct_gap_at": "Γ", "band_gap_with_spin_orbit_eV": 1.58, "least_direct_gap_with_spin_orbit_eV": 1.65}, "structure": {"cell": {"a": 6.145, "c": 11.891}, "sites": [["Zn", "2a", 0, 0, 0], ["In", "2b", 0, 0, 0.5], ["Al", "2c", 0, 0.5, 0.25], ["Te", "8g", 0.2279, 0.2502, 0.8618]], "relaxed_in": "r²SCAN+rVV10", "starting_structure": "a calculated one, made by putting other elements into a structure from the Materials Project or the Crystallography Open Database and relaxing it with the learned potential PET-OMat"}, "ground_state": {"method": "r²SCAN+rVV10", "program": "dft", "energy_above_hull_meV_per_atom": 0, "band_gap_eV": 1.46, "band_gap_with_spin_orbit_eV": 1.2, "magnetic_order": "none"}, "run_times": {"this_property": ["HSE06 single point with band energies (7 atoms, 75 k-points, bands at 5 k-points): 28 s on 16 vCPUs (AMD EPYC).", "HSE06 single point (7 atoms, 16 k-points): 7 s on 16 vCPUs (AMD EPYC).", "HSE06+SOC single point (7 atoms, 16 k-points): 33 s on 16 vCPUs (AMD EPYC).", "Together these used 18 vCPU-minutes."]}}